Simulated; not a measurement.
{"formula": "CuGaS1.25Se0.75", "space_group": "I-42d", "property": "random alloy", "of": {"alloy": "CuGa(S1-xSex)2", "x": 0.375}, "method": {"name": "r²SCAN on a special quasirandom cell of 96 atoms, at 0 K and without the entropy of mixing; the gap is HSE06's without spin–orbit coupling, self-consistent on one k-point, plus what a dense mesh adds in the end members, and with degenerate band edges averaged", "program": "The DFT code, and icet 4.0 for the arrangement", "known_error": "In our tests on 14 alloys of tetrahedral semiconductors, the gap (with spin–orbit coupling, where that was calculated) was on average 0.2 eV narrower than the measured one (mostly at low temperature); outside the nitrides the bowing was on average 0.1 eV off, and usually too small; and six alloys' interaction parameters lay on average 0.03 eV from those fitted to phase diagrams, usually above."}, "notes": ["The gap with spin–orbit coupling is HSE06's, less the 0.02 eV that the coupling takes from the end members' gaps in r²SCAN, in proportion.", "The distances are means over each shared site's 4 nearest atoms.", "Our list of phases has no other structure of this formula, so none was compared."], "values": {"band_gap_eV": 1.81, "band_gap_with_spin_orbit_eV": 1.79, "gap_type": "direct", "valence_top_at": "Γ", "conduction_bottom_at": "Γ", "bowing_at_this_x_eV": 0.16, "end_members_gaps_in_this_structure_eV": {"CuGaS2": 2.15, "CuGaSe2": 1.35}, "mixing_energy_meV_per_atom": 7.5, "interaction_parameter_eV_per_shared_site": 0.064, "formation_energy_eV_per_atom": -0.653, "density_g_per_cm3": 4.89, "volume_Å3_per_atom": 19.74, "volume_above_vegards_law_percent": -0.1, "mean_nearest_neighbour_distances_Å": {"Cu–S": 2.29, "Cu–Se": 2.42, "Ga–S": 2.31, "Ga–Se": 2.41}}, "structure": {"cell": {"a": 5.426, "c": 10.728}, "sites": [["Cu", "4a", 0, 0, 0], ["Ga", "4b", 0, 0, 0.5], [{"S": 0.625, "Se": 0.375}, "8d", 0.2485, 0.25, 0.125]], "relaxed_in": "r²SCAN", "starting_structure": "one between the relaxed CuGaS2 and CuGaSe2, both begun in the structure of CuGaS2, which is a measured one from the Crystallography Open Database"}, "ground_state": {"method": "r²SCAN", "program": "dft", "energy_above_hull_meV_per_atom": 7}, "notes_on_the_results": {"notes": ["The structure is the supercell's average, in CuGaS2's symmetry, and the atoms lie up to 0.20 Å from its sites. A learned potential took the relaxation's first steps, and DFT finished it.", "The formation energy is relative to fcc Cu, α-Ga, orthorhombic S₈ and trigonal Se."]}, "run_times": {"this_property": ["r²SCAN single point, 7 runs (8 atoms): from 7 s to 15 s (both of those: 75 k-points, spin-polarised) on 4 vCPUs, summing to 83 s.", "r²SCAN relaxation, 2 runs (8 atoms): 6 s (75 k-points, 4 steps) and 14 s (5×5×5 k-mesh, 5 steps) on 4 vCPUs (AMD EPYC).", "r²SCAN relaxation (96 atoms, 2×2×2 k-mesh, 4 steps): 2.4 min on 16 vCPUs (AMD EPYC).", "r²SCAN single point with band energies, 6 runs (8 atoms): from 4 s (75 k-points, bands at 3 k-points) to 24 s (147 k-points, bands at 90 k-points) on 4 vCPUs (AMD EPYC), summing to 65 s.", "r²SCAN single point with band energies (96 atoms, 1 k-point, bands at 1 k-point): 24 s on 16 vCPUs (AMD EPYC).", "The learned potential PET-MAD, first guess at the structure, which DFT may not use (8 atoms): 12 s on 4 vCPUs (AMD EPYC).", "The learned potential PET-MAD, relaxations of the shaken end members, with the choice of their supercell (96 atoms): 60 s on 4 vCPUs (AMD EPYC).", "HSE06 single point with band energies, 4 runs (8 atoms, bands at 1 k-point): from 22 s (12 k-points) to 44 s (5×5×5 k-mesh) on 16 vCPUs (AMD EPYC), summing to 2.0 min.", "icet and the learned potential PET-MAD, search for a special quasirandom structure, and its relaxation to start DFT from (96 atoms): 44 s on 4 vCPUs (AMD EPYC).", "r²SCAN+SOC single point with band energies, 2 runs (8 atoms, 12 k-points, bands at 1 k-point): 14 to 19 s each on 4 vCPUs (AMD EPYC).", "HSE06 single point with unfolded bands (96 atoms, 1 k-point, bands at 1 k-point): 13 min on 32 vCPUs (AMD EPYC).", "Together these used 8.5 vCPU-hours.", "Its runs, timed or not, include those on its pure end members."]}}